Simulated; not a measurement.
{"formula": "Ag4CuF7", "space_group": "P-1", "property": "orbital make-up of the electronic states", "method": {"name": "r²SCAN+U (U = 3 eV on Cu), with Löwdin's projections of the states", "program": "our DFT code", "known_error": "In our tests on eleven compounds of Cr to Ni, VASP's U, which acts on other orbitals than our DFT code's, gave the d states 1 to 9 points more of the valence edge, in one made the lowest empty state another band's, and moved the d states' centre up by up to 0.4 eV and the anion's p down by up to 0.6 in the five where those were compared, while another choice of orbitals often changes a share by 10 to 60% of itself."}, "notes": ["Our DFT code projects the states on free atoms' orbitals, made orthogonal by Löwdin's method, and our own script averages over energy, so counts and shares are approximate.", "A shell's centre is the mean energy of the middle 80% of its filled states, over all its element's atoms, and its marks are the means around their 10% and 90% points. Its count includes its share of the bonds, so a formally empty shell has one too.", "What a shell has below the lowest energy that is counted, as in the 2s bands of N, O and F, is left out, so its count can be short.", "Energies are from the valence-band top, and states are counted down to −12 eV. A shell may have gaps between its marks, so its centre is a mean and needn't be a level. Weight in a distant band can pull a mark far out, and the centre too.", "The U lowers the filled states of the shell that it acts on and raises the empty ones, so these figures depend on its size.", "The shares of the highest filled and the lowest empty state are means over any states that are degenerate with them. Those within 0.3 eV can differ, since a flatter band nearby can outweigh that state.", "The rest of the states lies in shells that aren't named, such as most elements' outer s, or in no orbital, as between the atoms. Most metals' empty p shells aren't projected on, so their neighbours' counts and shares take in part of that weight.", "The remaining notes are on the crystal's structure and ground state.", "r²SCAN+U can choose the wrong magnetic order, or give one to a crystal that really has none.", "Where Cu is beyond divalent, the gap and the moments can be false: r²SCAN with a U gave both to LaCuO₃, whose films are paramagnetic metals (Wang et al., arXiv:2504.07369, 2025).", "With a U, an order of the d orbitals can distort a crystal far more than it really does."], "caution": "The crystal's structure or ground state is in some doubt; see the notes after the results.", "values": {"filled_shells": {"Ag 4d": {"electrons_per_atom": 9.8, "centre_eV": -1.49, "lower_mark_eV": -4.0, "upper_mark_eV": -0.4}, "Cu 3d": {"electrons_per_atom": 9.1, "centre_eV": -3.54, "lower_mark_eV": -6.1, "upper_mark_eV": -1.6}, "F 2p": {"electrons_per_atom": 5.7, "centre_eV": -3.82, "lower_mark_eV": -5.6, "upper_mark_eV": -1.3}}, "shares_within_0.3_eV_of_the_valence_band_top_percent": {"Ag 4d": 73, "F 2p": 25, "Cu 3d": 1, "the rest": 1}, "shares_within_0.3_eV_of_the_conduction_band_bottom_percent": {"Ag 4d": 60, "F 2p": 37, "the rest": 3}, "shares_of_the_highest_filled_state_percent": {"Ag 4d": 67, "F 2p": 31, "Cu 3d": 1, "the rest": 1}, "shares_of_the_lowest_empty_state_percent": {"Ag 4d": 60, "F 2p": 36, "the rest": 4}}, "structure": {"cell": {"a": 6.687, "b": 6.792, "c": 8.63, "alpha": 67.7, "beta": 79.32, "gamma": 66}, "sites": [["Ag", "2i", 0.0021, 0.5427, 0.8265], ["Ag", "2i", 0.2298, 0.9338, 0.6081], ["Ag", "2i", 0.2779, 0.5243, 0.4192], ["Ag", "2i", 0.443, 0.8781, 0.1699], ["Cu", "1a", 0, 0, 0], ["Cu", "1e", 0.5, 0.5, 0], ["F", "2i", 0.0465, 0.2831, 0.4728], ["F", "2i", 0.0488, 0.0566, 0.2255], ["F", "2i", 0.1866, 0.1477, 0.8631], ["F", "2i", 0.2431, 0.7018, 0.0831], ["F", "2i", 0.3694, 0.2811, 0.083], ["F", "2i", 0.3755, 0.5713, 0.7357], ["F", "2i", 0.4911, 0.8522, 0.4346]], "relaxed_in": "r²SCAN+U (U = 3 eV on Cu)", "starting_structure": "a calculated one from the Alexandria database"}, "ground_state": {"method": "r²SCAN+U", "program": "our DFT code", "energy_above_hull_meV_per_atom": 22, "magnetic_order": "ferrimagnetic", "kind_of_order_is_decided_in_this_method": false}, "notes_on_the_results": {"notes": ["The remaining notes are on the crystal's structure and ground state.", "The crystal's relaxation began in space group C2/m with 12 atoms in the primitive cell, and didn't keep that symmetry.", "The magnetic order is undecided, since the orders that were compared may have ended in different structures or states. Its opposed Ag and Cu moments are equal, as in an antiferromagnet, and it counts as ferrimagnetic only because no symmetry relates their sites.", "The electrons with a U may settle in several states, and this is the lowest that a search found in this cell.", "The crystal has moments on Ag, which has no U, and in our tests on such compounds the gap in r²SCAN+U was typically a third of HSE06's.", "Its opposed moments are nearly equal and cancel, but no symmetry relates their sites, so its two spins' bands differ."]}, "run_times": {"this_property": ["Our DFT code, r²SCAN+U single point with density of states (24 atoms, 100 k-points, 630-point k-mesh for the density of states, spin-polarised): 12 min on 16 vCPUs (Intel Xeon)."]}}